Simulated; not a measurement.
{"formula": "LaAu2GaGe", "space_group": "P4/nmm", "property": "optical response and colour of a metal", "method": {"name": "r²SCAN", "program": "dft", "known_error": "In our tests on 21 metals, its reflectance near 633 nm missed the measured one by 4 percentage points in the median, but by 19 to 28 in copper, TiN and AuAl₂, and in an earlier test by 38 in VN."}, "notes": ["The spectrum is that of independent particles, without local fields or spin–orbit coupling. The free electrons' damping isn't calculated, but taken as 0.1 eV. The transitions between bands are smeared by 0.1 eV, and their lifetimes, which would smooth peaks and dips, are left out.", "A reflectance is a flat surface's at normal incidence, and the colour is that of its mirror reflection in daylight. They and ε are means over polarisations. The film is free-standing and has that mean ε, and the sunlight is AM1.5G. The sphere is far smaller than the wavelength, and a value for a range is a mean over photon energy.", "r²SCAN puts the filled d bands of Au too high, so any transitions from them begin too low, in a true metal by some tenths of an eV. r²SCAN misplaces the f levels of La, so the transitions from or to them are unreliable.", "The lowest plasmon is taken as the first energy at which ε₁ rises through zero with an ε₂ under 2, or under 5 if that zero is sharp. The strongest peak of energy loss can lie far higher. Over 8 eV ε₁ often grazes zero, so the plasmon can be many eV wide, and another zero could have counted. Its energy hasn't been tested against measurement."], "values": {"unscreened_plasma_energy_of_free_electrons_eV": 4.98, "least_unscreened_plasma_energy_over_polarisations_eV": 4.55, "polarisation_of_plasmon_and_onset": "across c", "lowest_plasmon_eV": 12.89, "interband_onset_eV": null, "reflectance_percent": {"450 nm": 50, "550 nm": 52, "633 nm": 51, "650 nm": 51}, "permittivity_at_633_nm": {"ε1": 1.1, "ε2": 18}, "interband_ε2": {"0.5 eV": 52, "0.75 eV": 33, "1 eV": 23, "1.25 eV": 16, "1.5 eV": 14, "2 eV": 17, "3 eV": 12, "5 eV": 7.5}, "colour_CIELAB": {"L*": 77, "a*": -1, "b*": 1, "C*": 1}, "sunlight_absorbed_by_an_opaque_piece_percent": 42, "daylight_through_a_10_nm_film_percent": 26, "width_of_hyperbolic_range_eV": 0.0, "absorption_of_a_small_sphere_in_water_um2_per_um3": {"400 to 700 nm": 17, "700 to 1350 nm": 7.3}, "mean_interband_ε2_from_800_to_2500_nm": 26}, "structure": {"origin_choice": 2, "cell": {"a": 4.427, "c": 10.626}, "sites": [["La", "2c", 0.25, 0.25, 0.2448], ["Au", "2a", 0.75, 0.25, 0], ["Au", "2c", 0.25, 0.25, 0.6267], ["Ga", "2b", 0.75, 0.25, 0.5], ["Ge", "2c", 0.25, 0.25, 0.8634]], "relaxed_in": "r²SCAN", "starting_structure": "a calculated one from the Open Quantum Materials Database"}, "ground_state": {"method": "r²SCAN", "program": "dft", "energy_above_hull_meV_per_atom": 0, "magnetic_order": "none"}, "notes_on_the_results": {"notes": ["The free electrons' plasma energy is 4.98 eV (5.2 across c and 4.5 along c). The plasmon is given for light polarised across c, where the crystal conducts best. That polarisation's ε₁ first rises through zero at 1.48 eV, but with an ε₂ of 16 that is too damped to count as a plasmon. The lowest zero that is sharp, or has little loss, is the plasmon at 12.89 eV.", "Up to 8 eV, the mean ε₂ of the transitions between bands has a local peak of 18 at 1.9 eV. For light polarised across c, the ε₂ of the transitions between bands is already over 1 at 0.3 eV, the lowest energy that is looked at, so no onset is given. A clear window, in which it stays under 1 just above the plasmon, is looked for only where the plasmon lies under 5 eV.", "At 633 nm, by axis, ε is 2.6 + 20i across c and −1.8 + 14i along c.", "The absorption of a small sphere of it in water has no strong, clear peak between 0.5 and 5 eV, but rises to 67 μm² per μm³ by 5 eV. The sphere's plasmon needs ε₁ near −3.5 and a small ε₂.", "From 1.48 eV to 2.28 eV, ε₁ is negative for one polarisation and positive for another, and that is the widest of several such stretches. But to count as hyperbolic it has to be larger in size than ε₂ in both, and no such range is 0.05 eV wide. Within that stretch it comes nearest at 1.64 eV, where ε is 4.2 + 16i across c and −3.7 + 14i along c."]}, "run_times": {"this_property": ["r²SCAN single point with independent-particle optics (10 atoms, 294 k-points, 147-point k-mesh for the optics, 162 bands, k·p interpolation between the k-points): 1.8 min on 4 vCPUs (AMD EPYC)."]}}